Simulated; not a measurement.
{"material": "amorphous Ge₈Sb₂Te₁₁", "nominal_atomic_percent": {"Ge": 38.1, "Sb": 9.52, "Te": 52.38}, "how_its_cells_were_made": "A learned potential (a NEP) cooled 6 melts of about 102 atoms (starting temperature 1200 K) at 0.7 to 6.3 K/ps, under 0.3 GPa, and another, PET-MAD, annealed them. VASP, in r²SCAN+rVV10 without spin, then relaxed each glass's atoms and volume at 0 K. The melts were cooled under a load, which was chosen to bring six trial glasses near their measured densities. So fast a quench leaves more disorder than a real glass has, and the composition may really crystallise or unmix.", "cell": "Number 5 of 6. One cell's values scatter about the glass's.", "atoms_in_the_cell": {"Ge": 38, "Sb": 8, "Te": 52}, "structure": {"method": "A learned potential's quench, last relaxed in r²SCAN+rVV10 by our DFT code.", "cubic_cell_side_angstrom": 14.522, "positions_angstrom": {"Ge": [[12.93, 6.97, 0.1], [6.41, 12.33, 2.32], [0.04, 7.0, 11.66], [4.76, 3.5, 7.83], [0.48, 0.52, 0.69], [4.99, 10.91, 9.1], [3.88, 2.68, 11.34], [2.43, 1.66, 1.98], [2.73, 12.48, 12.65], [2.65, 12.44, 3.74], [13.72, 10.0, 2.02], [12.06, 2.16, 8.48], [11.41, 12.03, 10.91], [1.56, 11.32, 7.29], [6.3, 7.45, 4.87], [5.25, 6.41, 13.56], [8.56, 3.86, 6.99], [9.5, 4.2, 4.6], [5.62, 8.67, 2.33], [12.22, 7.78, 4.09], [2.5, 7.59, 9.21], [7.75, 12.86, 11.74], [1.15, 4.24, 8.89], [7.33, 0.8, 0.67], [12.88, 12.51, 4.91], [5.89, 0.7, 5.54], [0.84, 1.07, 6.68], [9.1, 11.67, 8.02], [9.24, 7.44, 7.02], [0.44, 11.18, 13.07], [9.65, 8.67, 3.29], [1.18, 8.56, 3.0], [3.98, 6.33, 11.22], [8.62, 9.88, 9.83], [11.39, 13.21, 6.78], [6.98, 9.53, 13.54], [5.03, 0.47, 14.11], [0.06, 0.22, 10.91]], "Sb": [[0.6, 11.64, 9.8], [5.45, 4.98, 1.47], [8.55, 1.35, 3.02], [12.58, 2.0, 3.93], [0.01, 4.74, 2.71], [8.35, 2.88, 11.72], [11.41, 2.95, 0.14], [10.82, 1.25, 12.36]], "Te": [[9.11, 13.76, 13.97], [0.05, 14.51, 4.21], [7.88, 13.49, 4.44], [2.84, 1.85, 8.97], [9.98, 7.66, 9.49], [14.31, 10.41, 5.59], [0.21, 6.8, 4.85], [7.78, 6.95, 13.11], [2.12, 0.62, 12.89], [11.69, 11.51, 2.84], [12.93, 13.31, 12.71], [8.15, 6.26, 3.3], [10.74, 1.14, 5.92], [9.64, 10.49, 12.21], [3.94, 6.6, 3.33], [5.71, 4.56, 10.25], [3.02, 13.27, 6.34], [2.99, 5.61, 7.33], [11.56, 6.02, 2.08], [1.18, 11.53, 1.07], [11.2, 6.01, 5.96], [7.97, 3.31, 0.02], [10.21, 4.16, 9.06], [6.22, 0.86, 11.61], [13.32, 2.57, 10.97], [3.45, 9.43, 7.35], [13.6, 13.99, 8.15], [12.47, 9.48, 14.28], [6.38, 2.99, 4.13], [12.14, 5.8, 12.48], [4.4, 8.83, 14.4], [13.81, 3.43, 6.82], [3.61, 3.29, 0.22], [4.87, 10.74, 3.91], [8.23, 10.33, 1.57], [9.67, 13.78, 9.84], [6.95, 6.07, 7.22], [6.17, 9.08, 10.55], [1.86, 4.8, 11.8], [14.3, 3.09, 0.04], [8.62, 9.59, 5.69], [6.56, 12.45, 7.72], [5.01, 12.3, 14.04], [1.01, 6.77, 0.79], [2.15, 3.31, 3.99], [3.68, 12.9, 10.17], [7.36, 1.71, 7.82], [11.44, 0.54, 1.75], [12.69, 10.16, 9.58], [4.23, 14.49, 2.92], [14.34, 7.02, 8.97], [1.92, 9.46, 11.22]]}}, "density": {"method": "The volume that VASP's r²SCAN+rVV10 gave after the learned potential's quench.", "known_error": "It was about 4% under the measured density in 32 chalcogenide glasses and films.", "g_per_cm3": 5.62}, "thermal_conductivity": {"method": "Calculated by the harmonic theory of Allen and Feldman, in r²SCAN+rVV10 without spin, by our plane-wave PAW DFT code. That relaxed the cell's atoms again at its volume, to 0.003 eV/Å, and found its force constants by perturbation theory, at 300 eV and Γ. They were interpolated to 4×4×4 wavevectors. The long-ranged forces of the Born charges are left out in this cell, where the filled and empty levels at that k-point, which may be a defect's, lie within 0.5 eV, and the levels there are smeared by 0.05 eV. A mode's diffusivity sums its couplings to the others by the heat flux, and we gave that sum's delta function a Gaussian's standard deviation of 0.31 meV, which is four spacings of the lower half of the modes. The modes have Bose–Einstein statistics, and the structure is frozen at every temperature. Anharmonicity, the long free paths of sound waves, any electrons' heat and a film's interfaces are left out.", "known_error": "It usually reads low, and it failed its check on changes. For about 35 chalcogenide glasses and films at room temperature, it gave a median of about 0.75 of the measured value, and 0.6 to 1.15 for eight in ten. Most bulk selenides read about 0.7, as did Ge₂Sb₂Te₅, the best-measured film, while one laboratory's films and two Te-rich glasses mostly read high. It followed the changes among bulk Ge–Ga–Se glasses, but among like tellurides it did worse than assuming none. Other temperatures are unchecked, and many such glasses soften or crystallise below 600 K.", "at_300_k_w_per_m_k": 0.165, "along_x_y_and_z_at_300_k_w_per_m_k": [0.16, 0.175, 0.159], "by_temperature_w_per_m_k": {"100 K": 0.153, "150 K": 0.16, "200 K": 0.163, "250 K": 0.164, "300 K": 0.165, "400 K": 0.165, "500 K": 0.166, "600 K": 0.166}, "notes_on_the_results": {"cautions": ["It had an imaginary mode of 9.4 cm⁻¹ at Γ, and was pushed along that and relaxed again."]}}, "notes_on_the_results": {"remarks": ["3 of the 6 melts showed Bragg peaks at first, and ended amorphous only when cooled again, faster."]}, "run_times": ["r²SCAN+rVV10 relaxation, perturbation theory and Allen–Feldman sums in our DFT code (98 atoms): 1,930 s on 16 vCPUs (AMD EPYC)."]}